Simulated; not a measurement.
{"formula": "La2NiPtC", "space_group": "P4/mmm", "property": "optical response and colour of a metal", "method": {"name": "r²SCAN", "program": "dft", "known_error": "In our tests on 21 metals, its reflectance near 633 nm missed the measured one by 4 percentage points in the median, but by 19 to 28 in copper, TiN and AuAl₂, and in an earlier test by 38 in VN."}, "notes": ["The spectrum is that of independent particles, without local fields or spin–orbit coupling. The free electrons' damping isn't calculated, but taken as 0.1 eV. The transitions between bands are smeared by 0.1 eV, and their lifetimes, which would smooth peaks and dips, are left out.", "A reflectance is a flat surface's at normal incidence, and the colour is that of its mirror reflection in daylight. They and ε are means over polarisations. The film is free-standing and has that mean ε, and the sunlight is AM1.5G. The sphere is far smaller than the wavelength, and a value for a range is a mean over photon energy.", "r²SCAN misplaces the f levels of La, so the transitions from or to them are unreliable.", "The lowest plasmon is taken as the first energy at which ε₁ rises through zero with an ε₂ under 2, or under 5 if that zero is sharp. The strongest peak of energy loss can lie far higher."], "values": {"unscreened_plasma_energy_of_free_electrons_eV": 4.22, "least_unscreened_plasma_energy_over_polarisations_eV": 3.63, "polarisation_of_plasmon_and_onset": "along c", "lowest_plasmon_eV": 7.63, "interband_onset_eV": null, "reflectance_percent": {"450 nm": 43, "550 nm": 48, "633 nm": 48, "650 nm": 48}, "permittivity_at_633_nm": {"ε1": 1.9, "ε2": 14}, "interband_ε2": {"0.5 eV": 36, "0.75 eV": 22, "1 eV": 19, "1.25 eV": 16, "1.5 eV": 19, "2 eV": 14, "3 eV": 9.7, "5 eV": 7.8}, "colour_CIELAB": {"L*": 75, "a*": -2, "b*": 5, "C*": 5}, "sunlight_absorbed_by_an_opaque_piece_percent": 48, "daylight_through_a_10_nm_film_percent": 31, "width_of_hyperbolic_range_eV": 0.0, "absorption_of_a_small_sphere_in_water_um2_per_um3": {"400 to 700 nm": 19, "700 to 1350 nm": 7.2}, "mean_interband_ε2_from_800_to_2500_nm": 20}, "structure": {"cell": {"a": 5.311, "c": 3.614}, "sites": [["La", "2e", 0, 0.5, 0.5], ["Ni", "1a", 0, 0, 0], ["Pt", "1c", 0.5, 0.5, 0], ["C", "1b", 0, 0, 0.5]], "relaxed_in": "r²SCAN", "starting_structure": "a calculated one from the Alexandria database"}, "ground_state": {"method": "r²SCAN", "program": "dft", "energy_above_hull_meV_per_atom": 77, "magnetic_order": "none"}, "notes_on_the_results": {"notes": ["The free electrons' plasma energy is 4.22 eV (3.6 across c and 5.2 along c). The plasmon is given for light polarised along c, where the crystal conducts best. That polarisation's ε₁ first rises through zero at 3.02 eV, but with an ε₂ of 8.4 that is too damped to count as a plasmon. The lowest zero that is sharp, or has little loss, is the plasmon at 7.63 eV. By axis, the lowest plasmons are: none under 8 eV (a zero at 1.09 eV is too damped) across c and 7.63 eV (a zero at 3.02 eV is too damped) along c.", "For light polarised along c, the ε₂ of the transitions between bands is already over 1 at 0.3 eV, the lowest energy that is looked at, so no onset is given. A clear window, in which it stays under 1 just above the plasmon, is looked for only where the plasmon lies under 5 eV.", "At 633 nm, by axis, ε is 6.1 + 13i across c and −6.4 + 15i along c. Depending on the polarisation, it reflects 42% across c and 59% along c, a contrast of 17 points.", "The absorption of a small sphere of it in water has no strong, clear peak between 0.5 and 5 eV, but rises to 63 μm² per μm³ by 5 eV. The sphere's plasmon needs ε₁ near −3.5 and a small ε₂.", "From 1.09 eV to 3.02 eV, ε₁ is negative for one polarisation and positive for another, and that is the widest of several such stretches. But to count as hyperbolic it has to be larger in size than ε₂ in both, and no such range is 0.05 eV wide. Within that stretch it comes nearest at 1.91 eV, where ε is 6.0 + 13i across c and −6.8 + 15i along c."]}, "run_times": {"this_property": ["r²SCAN single point with independent-particle optics (5 atoms, 588 k-points, 294-point k-mesh for the optics, 97 bands, k·p interpolation between the k-points): 45 s on 4 vCPUs (AMD EPYC)."]}}